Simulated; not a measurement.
{"formula": "BaIrO3", "space_group": "Pm-3m", "property": "the elastic constants, and the bulk, shear and Young's moduli, in a hybrid", "method": {"name": "small strains in a hybrid, starting from the crystal as relaxed in PBE0", "program": "dft", "run_in": "PBE0", "as_run": ["There are no elastic constants in PBE0. It has moments and next to no gap there, and r²SCAN doesn't end in one state on the two k-meshes, so it can't correct for the coarse one."], "in_general": "The crystal is strained slightly along each independent direction, in the hybrid that relaxed it and its own magnetic order. Each cell's atoms are relaxed on a coarse k-mesh, and r²SCAN's change of stress on a fine one corrects for that, except in a magnetic or correlated insulator, or where a strain nearly closes r²SCAN's gap. The moduli are Hill's means at 0 K. The DFT code relaxes the crystal and each strained cell's atoms, and gives the stresses. Our own scripts combine them and fit the constants."}, "structure": {"cell": {"a": 4.007}, "sites": [["Ba", "1a", 0, 0, 0], ["Ir", "1b", 0.5, 0.5, 0.5], ["O", "3c", 0, 0.5, 0.5]], "relaxed_in": "PBE0", "starting_structure": "a calculated one from the Materials Project"}, "values": {"bulk_modulus_in_GPa": null, "shear_modulus_in_GPa": null, "Young's_modulus_in_GPa": null}, "notes_on_the_results": {"notes": ["There are no elastic constants in PBE0. It has moments and next to no gap there, and r²SCAN doesn't end in one state on the two k-meshes, so it can't correct for the coarse one."]}}